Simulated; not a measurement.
{"formula": "LaNpO2Cl2", "space_group": "P4mm", "property": "refractive index and optical absorption", "method": {"name": "r²SCAN by independent particles, moved to HSE06's gap, without excitons, local fields, phonons or spin–orbit coupling", "program": "dft", "known_error": "In our test on PbTe, whose gap spin–orbit coupling nearly closes, this method falsely made it a solar cell of 28% efficiency."}, "notes": ["Spin–orbit coupling, which is left out, splits a partly filled f shell, and may change the gap and this spectrum markedly.", "The onsets share the error of HSE06's gap. We have no test on such magnets, and in our tests on four magnetic dioxides of actinides HSE06 missed the measured gap by 0.3 eV on average.", "The remaining notes are on the crystal's structure and ground state.", "A partly filled 5f shell has several states in r²SCAN, and a calculation can end in one that is up to 0.1 eV per atom above the lowest, with another gap and another ranking of the magnetic orders.", "The ground state's moments on neptunium are the spins alone, without the orbital moments that spin–orbit coupling brings. The real moments on neptunium, and their order, may be quite different, or they may vanish.", "r²SCAN puts the filled 5f levels of neptunium too high and the empty ones too low, so the real gap may be much wider than r²SCAN's, as it was by 1.5 to 2 eV in our tests of three dioxides.", "With spin–orbit coupling a gap in r²SCAN is usually too narrow, so it needn't be nearer the real one than the gap without.", "r²SCAN can choose the wrong magnetic order, or give one to a crystal that really has none."], "caution": "Some of these results are doubtful; see the notes after them.", "values": {"refractive_index_at_long_wavelengths": 2.03, "electronic_permittivity": 4.13, "refractive_index_at_589_nm": 2.08, "refractive_index_at_589_nm_by_polarisation": {"across c": 2.11, "along c": 2.03}, "birefringence_at_long_wavelengths": 0.067, "birefringence_at_589_nm": 0.082, "abbe_number": 23, "onset_of_direct_absorption_at_1_per_μm_eV": 2.93, "onset_above_band_gap_eV": 0.22, "onset_of_direct_absorption_at_10_per_μm_eV": 4.19, "direct_absorption_at_589_nm_per_μm": 0, "efficiency_of_an_ideal_solar_cell_0.5_μm_thick_by_direct_absorption_percent": 4.2}, "structure": {"cell": {"a": 4.063, "c": 6.92}, "sites": [["La", "1a", 0, 0, 0], ["Np", "1b", 0.5, 0.5, 0.3542], ["O", "2c", 0.5, 0, 0.1798], ["Cl", "1a", 0, 0, 0.5426], ["Cl", "1b", 0.5, 0.5, 0.8063]], "relaxed_in": "r²SCAN", "starting_structure": "a calculated one from the Open Quantum Materials Database"}, "ground_state": {"method": "r²SCAN", "program": "dft", "energy_above_hull_meV_per_atom": 33, "magnetic_order": "antiferromagnetic"}, "notes_on_the_results": {"notes": ["Spin–orbit coupling takes much of r²SCAN's gap, so this spectrum, which lacks it, may be far from the real one.", "Every transition is moved up by 1.55 eV, which makes the least direct gap 2.89 eV, as in HSE06. The band gap in HSE06 is 2.71 eV, and without phonons nothing is absorbed between the two.", "The transition across r²SCAN's least direct gap is forbidden or nearly so: its Kane energy 2|p|²/m is under 0.01 eV. No transition at that point up to 3.0 eV higher has a mean Kane energy of 1 eV.", "Some polarisation reaches 1 per μm at 2.91 eV, and at 3.16 eV all of them do, a spread of 0.25 eV. By axis, it is first reached at 2.93 eV across c and 2.91 eV along c. In between, the strongest absorption falls back to 1.1 per μm, at 3.05 eV.", "Up to 10 eV, the mean ε₂, smoothed by 0.1 eV, has peaks of 0.61 at 3.2 eV, 0.90 at 4.2 eV and 0.96 at 4.9 eV.", "Sunlight (AM1.5G) offers 3.9 mA/cm² above the band gap of 2.71 eV, of which a film 500 nm thick on a mirror, with no reflection at its front, absorbs 1.9 by direct transitions. With only the radiative loss of a perfect absorber with that gap, a film's efficiency would be 4.2%. That is as uncertain as the absorption near the edge.", "The shift exceeds the gap that it corrects, so the strength of the absorption near the edge is uncertain. Where that absorption is strong, the index is uncertain too, even at long wavelengths. In a magnet one shift for all transitions is crude, and those within an ion's own shell, which colour many such crystals, are missing. Its magnetic order, with its orbitals, has less symmetry than the given structure, and so adds to any difference between polarisations. Domains, or warmth, would average that part out. With Np, spin–orbit coupling could lower the edge by anything from almost nothing to about 1.2 eV, and no value from this spectrum is corrected for that. If p, d or f levels of Np form a band edge, spin–orbit coupling mixes them, which can brighten a weak or forbidden transition, though not one that parity forbids, and can shrink the spread between polarisations. r²SCAN misplaces the f levels of La and Np, so the transitions from or to them are unreliable.", "The order of its spins splits polarisations that the given structure makes alike, so the spread of the onsets is unsure, and the birefringence may owe something to that order."]}, "run_times": {"this_property": ["HSE06 single point with band energies, 2 runs (12 atoms, 45 k-points, bands at 8 k-points, spin-polarised): 3.9 to 30 min each on 16 vCPUs (Intel Xeon).", "PBEsol+U single point, 2 runs (12 atoms, 18 k-points, spin-polarised): 15 to 34 s each on 4 vCPUs (Intel Xeon).", "PBEsol+U search for the lowest filling of the orbitals (12 atoms, 18 k-points, spin-polarised, light settings): 6.0 min on 4 vCPUs (Intel Xeon).", "r²SCAN single point with independent-particle optics, 2 runs (12 atoms, 168 k-points, spin-polarised): 2.5 min (1 k-point for the optics, 66 empty bands) and 37 min (93 empty bands, k·p interpolation between the k-points) on 4 vCPUs (Intel Xeon).", "Together these used 12 vCPU-hours."]}}